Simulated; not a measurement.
{"formula": "Ba2Mn2S5", "space_group": "C2/m", "property": "magnetic ground state among collinear orders", "method": {"name": "r²SCAN", "program": "dft", "known_error": "On insulators without a U in our tests, it told rightly whether a magnet has a net moment or is an antiferromagnet in 124 of 135, missed measured ordered moments by 0.4 μB on average, and gave an order to 9 of 22 that really have none. Its competing phases and elements may have used any of our builds. Put on one zero, their energies agreed within 0.13 meV per atom in nine of ten, but about one magnetic run in fifty ended in another state."}, "notes": ["The moments are spins alone, and a site's is that within a sphere whose radius is about 0.4 of its atom's shortest bond."], "caution": "Some of these results are doubtful; see the notes after them.", "structure": {"cell": {"a": 13.13, "b": 4.15, "c": 8.069, "beta": 93.79}, "sites": [["Ba", "4i", 0.42, 0, 0.6992], ["Mn", "4i", 0.1629, 0, 0.884], ["S", "2a", 0, 0, 0], ["S", "4i", 0.102, 0, 0.6133], ["S", "4i", 0.2495, 0, 0.1524]], "relaxed_in": "r²SCAN", "starting_structure": "a calculated one from the Alexandria database"}, "values": {"magnetic_order": "antiferromagnetic", "kind_of_order_is_decided_in_this_method": true, "net_moment_μB_per_formula_unit": 0.0, "site_moments_μB": {"Mn": [3.51, -3.51]}, "list_of_orders": [{"order": "the ground state's order (spins opposed in all of the Mn–Mn pairs at 3.55 Å, all at 4.85 Å, none at 7.03 Å and none at 7.30 Å)", "energy_meV_per_magnetic_atom": -41}, {"order": "spins opposed in half of the Mn–Mn pairs at 3.55 Å, all at 4.85 Å, half at 7.03 Å and none at 7.30 Å", "energy_meV_per_magnetic_atom": -39}, {"order": "spins opposed in all of the Mn–Mn pairs at 3.55 Å, all at 4.85 Å, all at 7.03 Å and all at 7.30 Å", "energy_meV_per_magnetic_atom": -35}, {"order": "spins opposed in half of the Mn–Mn pairs at 3.55 Å, none at 4.85 Å, half at 7.03 Å and none at 7.30 Å", "energy_meV_per_magnetic_atom": -34}, {"order": "parallel spins", "energy_meV_per_magnetic_atom": 0}]}, "ground_state": {"method": "r²SCAN", "program": "dft", "energy_above_hull_meV_per_atom": 85}, "notes_on_the_results": {"notes": ["By their coarse meshes of k-points, the list's energies can be several meV off.", "Spins are opposed in all of the Mn–Mn pairs at 3.53 Å and in none at 4.15 Å. The spins form (001) layers 1.9 to 6.2 Å apart, two up and two down. The pairs that S bridges at over 140° are Mn–S–Mn at 4.78 Å (180°), all opposed.", "This is the lowest state found from 12 collinear starts. The list's distances and energies, per Mn, are from rougher runs with fewer k-points, on the structure relaxed from parallel spins. With the two compared states relaxed and with the full k-points, this state lies 46 meV per Mn below parallel spins. The list leaves out further states, from −30 up. In the list, the state at 0 is a metal.", "Without a U, the gap in r²SCAN of a compound with moments on an open d shell can be several times too narrow."]}}